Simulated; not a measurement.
{"formula": "BaSn2O3", "space_group": "C2/c", "property": "self-trapping of a carrier as a small polaron", "of": {"carrier": "hole"}, "method": {"name": "r²SCAN supercell at one k-point, searched from several distortions in PBEsol, with the carrier's self-interaction avoided by taking its energy from an orbital of the distorted, neutral cell and its forces from a run with a twentieth of it, and corrected for the cell's size", "program": "VASP 6.6.1, with our DFT code for the permittivities, and pydefect 0.10.1 for the correction", "known_error": "In 34 cases in oxides and halides, of which only three were free holes, it agreed with measurement on whether a carrier traps itself."}, "notes": ["A starting distortion around a single atom was calculated for Sn and O, and for no other element. A lower state may have been missed, since the starting structures covered two of the three sites of O.", "The values leave out spin–orbit coupling.", "The remaining notes are on the crystal's structure and ground state.", "The gap in r²SCAN is typically 20 to 30% too narrow, by our tests."], "structure": {"cell": {"a": 5.69, "b": 10.822, "c": 8.15, "beta": 90.79}, "sites": [["Ba", "4e", 0, 0.0126, 0.25], ["Sn", "8f", 0.0063, 0.3238, 0.5065], ["O", "4e", 0, 0.6283, 0.25], ["O", "8f", 0.1341, 0.1419, 0.5191]], "relaxed_in": "r²SCAN", "starting_structure": "a calculated one from the Open Quantum Materials Database"}, "values": {"trapping_energy_eV": 0.0}, "ground_state": {"method": "r²SCAN", "program": "our DFT code", "energy_above_hull_meV_per_atom": 83, "magnetic_order": "none"}, "notes_on_the_results": {"notes": ["The supercell has 48 atoms, and its images lie 10.2 Å apart. In that cell, at one mean-value k-point, away from Γ, VASP relaxed seven starting distortions with PBEsol, in which none bound the hole, and then the likeliest of them with r²SCAN. In r²SCAN, at that k-point, the undistorted cell's highest filled orbital is 62% on Sn and 36% on O, counting only what lies within spheres about the atoms.", "No self-trapped hole was found. Held on a pair of O that were 2.70 Å apart, it costs 1.62 eV more than a free hole at the valence-band top, and is on the verge of spreading out. So the trapping energy is given as 0. A large polaron, wider than the cell, isn't ruled out.", "The remaining notes are on the crystal's structure and ground state.", "The crystal's relaxation began in space group P-1 with 12 atoms in the primitive cell, and ended within 0.03 Å of the higher symmetry of space group C2/c."]}, "run_times": {"this_property": ["Our DFT code, r²SCAN single point (12 atoms, 48 k-points): 12 s on 4 vCPUs (AMD EPYC).", "Our DFT code, r²SCAN single point (12 atoms, 168 k-points): 12 s on 16 vCPUs (AMD EPYC).", "Our DFT code, r²SCAN DFPT Γ-point phonons, permittivity and Born charges with their ground state (12 atoms, 75 k-points, further k-points of its own for the field's response): 69 s on 16 vCPUs (AMD EPYC).", "Our DFT code, r²SCAN DFPT Γ-point phonons with their ground state (12 atoms, 252 k-points): 1.8 min on 16 vCPUs (AMD EPYC).", "pydefect, finite-size charge corrections: 3 s on 4 vCPUs (AMD EPYC)."]}}